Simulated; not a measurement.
{"formula": "Tl5Os2Br12", "space_group": "P-1", "property": "relaxed structure and formation energy", "method": {"name": "r²SCAN+rVV10", "program": "our DFT code", "known_error": "On compounds with a large volume per atom in our tests, it missed measured formation enthalpies by 0.06 eV per atom and volumes by 1.7% on average. Its competing phases and elements may have used any of our builds. Put on one zero, their energies agreed within 0.13 meV per atom in nine of ten, but about one magnetic run in fifty ended in another state."}, "notes": ["DFT took every step of the relaxation. No distortion of lower symmetry was looked for, except any that an order of spins or orbitals brings, so the crystal may be unstable against one.", "The values with spin–orbit coupling rest on a further run, with no atom moved and the spins started along c. All the others leave it out. In our tests on six compounds, our DFT code and VASP differed by 0.01 eV per atom on average in the coupling's effect on the formation energy.", "The hull is built from a list of measured and predicted phases of these elements, in the same method. Most of those were relaxed by a learned potential and then loosely by DFT, which in a few left the potential's cell as it was.", "In our tests the cohesive energies of 22 transition metals missed by 0.4 eV per atom on average, and a compound carries its elements' errors in proportion.", "Without spin–orbit coupling, which lowers free atoms of Tl, Pb, Bi and Po, the cohesive energy is too high.", "The states at the Fermi level are averaged over about 0.1 eV.", "A label such as Tl1 counts that element's sites, in the structure's order.", "The formation energy is relative to hcp Tl, hcp Os and solid Br₂.", "Our list of phases has no other structure of this formula, so none was compared.", "Without a U, r²SCAN+rVV10 can turn an insulating oxide or halide with moments into a metal.", "r²SCAN+rVV10 can give a metal moments that are too large, or that the real one lacks, and can choose the wrong order."], "caution": "Some of these results are doubtful; see the notes after them.", "values": {"formation_energy_eV_per_atom": -0.534, "energy_above_hull_meV_per_atom": 114, "cohesive_energy_eV_per_atom": 2.99, "band_gap_eV": 0.0, "states_at_fermi_level_per_eV_per_atom": 0.39, "unenhanced_sommerfeld_coefficient_mJ_per_K2_per_mol_of_atoms": 0.91, "density_g_per_cm3": 6.07, "volume_Å3_per_atom": 34.02, "magnetic_order": "ferromagnetic", "kind_of_order_is_decided_in_this_method": false, "net_moment_μB_per_formula_unit": 0.86, "formation_energy_with_spin_orbit_eV_per_atom": -0.49, "band_gap_with_spin_orbit_eV": 0.0, "states_at_fermi_level_with_spin_orbit_per_eV_per_atom": 0.41, "dimensions_of_bonding": 3, "is_polar": false, "nearest_neighbours_Å": {"Os–Os": 2.23, "Os–Br": 2.44, "Tl–Br": 3.09}, "neighbours": {"Tl1": "6 Br (2 at 3.22, 2 at 3.23 and 2 at 3.50 Å)", "Tl2": "8 Br at 3.09 to 3.67 Å", "Tl3": "6 Br at 3.10 to 3.30 Å", "Os": "1 Os at 2.23 Å and 4 Br (2 at 2.44, 1 at 2.45 and 1 at 2.46 Å) [OsBr₄, all to one side, with angles of 86, 87, 149 and 152°]", "Br1 and Br5": "4 Tl at 3.09 to 3.23 Å", "Br2, Br3 and Br4": "1 Os at 2.44 to 2.46 Å and 2 Tl at 3.29 to 3.61 Å", "Br6": "1 Os at 2.44 Å and 3 Tl (1 at 3.27, 1 at 3.45 and 1 at 3.67 Å)"}, "lowest_mixture_of_other_formulas": [{"formula": "Tl2OsBr6", "space_group": "P4/mnc", "share_of_atoms": 0.829, "formation_energy_eV_per_atom": -0.6, "structure_is_from": "OQMD"}, {"formula": "TlBr", "space_group": "Pm-3m", "share_of_atoms": 0.158, "formation_energy_eV_per_atom": -0.954, "structure_is_from": "the Materials Project"}, {"formula": "Os", "share_of_atoms": 0.013}], "energy_above_that_mixture_meV_per_atom": 114, "lower_form_from_a_second_start": {"space_group": "P-1", "cell": {"a": 7.63, "b": 8.074, "c": 11.122, "alpha": 90.7, "beta": 105.31, "gamma": 111.06}, "sites": [["Tl", "1a", 0, 0, 0], ["Tl", "2i", 0.3239, 0.6076, 0.7362], ["Tl", "2i", 0.311, 0.5861, 0.1707], ["Os", "2i", 0.3436, -0.015, 0.4641], ["Br", "2i", 0.1262, 0.7145, 0.9161], ["Br", "2i", 0.156, 0.6603, 0.4214], ["Br", "2i", 0.2991, -0.0175, 0.2369], ["Br", "2i", 0.2271, -0.0274, 0.6497], ["Br", "2i", 0.3221, 0.2942, -0.0336], ["Br", "2i", 0.6548, 0.7131, 0.5375]]}}, "structure": {"cell": {"a": 7.548, "b": 8.417, "c": 11.328, "alpha": 100.5, "beta": 103.59, "gamma": 106.49}, "sites": [["Tl", "1a", 0, 0, 0], ["Tl", "2i", 0.281, 0.6111, 0.6686], ["Tl", "2i", 0.2973, 0.6179, 0.0915], ["Os", "2i", 0.381, 0.0489, 0.5128], ["Br", "2i", 0.0356, 0.6525, 0.8477], ["Br", "2i", 0.0828, 0.7962, 0.4278], ["Br", "2i", 0.2661, 0.1283, 0.3196], ["Br", "2i", 0.3581, 0.026, 0.7213], ["Br", "2i", 0.4153, 0.2926, 0.0615], ["Br", "2i", 0.4478, 0.6443, 0.3922]], "relaxed_in": "r²SCAN+rVV10", "before_relaxation": {"source": "a calculated one from the Alexandria database", "space_group": "P-1", "cell": {"a": 8.32, "b": 9.027, "c": 11.693, "alpha": 101.37, "beta": 97.88, "gamma": 112.19}, "sites": [["Tl", "1a", 0, 0, 0], ["Tl", "2i", 0.2986, 0.6228, 0.7084], ["Tl", "2i", 0.3061, 0.6021, 0.1025], ["Os", "2i", 0.3854, 0.0367, 0.5116], ["Br", "2i", 0.0777, 0.6771, 0.8927], ["Br", "2i", 0.1185, 0.7721, 0.4436], ["Br", "2i", 0.2923, 0.0852, 0.319], ["Br", "2i", 0.3565, 0.0261, 0.7161], ["Br", "2i", 0.4074, 0.2887, 0.0632], ["Br", "2i", 0.4667, 0.6604, 0.4088]]}}, "notes_on_the_results": {"notes": ["A second start reached a lower form with another magnetic state, so the kind of order isn't decided.", "The crystal's relaxation moved far from the starting structure.", "Through its 6 Br, Tl1 shares edges with 4 Tl, and corners with 6 Tl (Tl–Br–Tl 92 to 134°) and 2 Os. Through its 8 Br, Tl2 shares edges with 5 Tl and 2 Os, and corners with 4 Tl and 2 Os. Through its 6 Br, Tl3 shares edges with 5 Tl and 1 Os, and corners with 5 Tl (Tl–Br–Tl 92 to 143°). Through its 4 Br, Os shares edges with 3 Tl, and corners with 3 Tl.", "Started from a learned potential's guess instead, DFT relaxes the crystal into another form, with space group P-1 and 32.23 Å³ per atom, which is 20 meV per atom lower, and which the energy above the hull doesn't count. That form has no moments.", "Neighbours in that form: Tl1 has 6 Br (2 at 2.85, 2 at 3.02 and 2 at 3.04 Å) [TlBr₆ octahedron, angles 78 to 102°]. Tl2 has 8 Br at 3.08 to 3.66 Å and 1 Tl at 3.59 Å [1 more Br at 4.05 Å]. Tl3 has 6 Br at 3.18 to 3.43 Å and 1 Tl at 3.59 Å [3 more Br at 4.02 to 4.11 Å]. Os has 1 Os at 2.23 Å and 4 Br (1 at 2.43, 1 at 2.44 and 2 at 2.46 Å) [OsBr₄, all to one side, with angles of 86, 87, 149 and 153°]. Br1 has 4 Tl at 3.02 to 3.22 Å. Br2 has 1 Os at 2.46 Å and 3 Tl (1 at 3.43, 1 at 3.46 and 1 at 3.49 Å). Br3 has 1 Os at 2.46 Å and 3 Tl (1 at 3.04, 1 at 3.31 and 1 at 3.46 Å). Br4 and Br6 have 1 Os at 2.43 to 2.44 Å and 1 Tl at 3.38 to 3.66 Å (Os–Br–Tl 90 to 94°). Br5 has 5 Tl (1 at 2.85 and 4 at 3.29 to 3.62 Å).", "The other values and the later notes are of the crystal, and not of that form.", "The magnetic order is undecided, since a rougher run with opposed spins, which are slight within the atomic spheres, ended near or below parallel spins and wasn't followed up."]}, "run_times": {"relaxation_and_ground_state": ["The learned potential PET-MAD, first guess at the structure, which DFT may not use (19 atoms): 13 s on 4 vCPUs (Intel Xeon).", "Our DFT code, r²SCAN+rVV10 single point, 23 runs: from 11 s (19 atoms, 60 k-points, light settings) to 98 s (19 atoms, 60 k-points, spin-polarised, light settings) on 16 vCPUs (Intel Xeon), summing to 13 min.", "Our DFT code, r²SCAN+rVV10 relaxation, 11 runs (19 atoms): from 26 s (36 k-points, spin-polarised, 2 steps) to 4.3 min (75 k-points, spin-polarised, 8 steps) on 16 vCPUs (Intel Xeon), summing to 25 min.", "Our DFT code, r²SCAN+rVV10 single point with band energies, 3 runs (19 atoms, 144 k-points, spin-polarised): from 89 s (bands at 30 k-points) to 4.5 min (bands at 229 k-points) on 16 vCPUs (Intel Xeon), summing to 7.9 min.", "Our DFT code, r²SCAN+rVV10 single point with density of states (19 atoms, 36 k-points, 288-point k-mesh for the density of states, spin-polarised): 1.9 min on 16 vCPUs (Intel Xeon).", "Our DFT code, r²SCAN+rVV10+SOC single point with density of states (19 atoms, 36 k-points, 288-point k-mesh for the density of states): 5.2 min on 16 vCPUs (Intel Xeon).", "Together these used 14 vCPU-hours."]}}